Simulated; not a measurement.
{"formula": "Ba3SiO5", "space_group": "P-43m", "property": "Seebeck coefficient against doping and temperature", "of": {"carriers": "holes"}, "method": {"name": "Boltzmann equation at a constant relaxation time, on HSE06's bands with spin–orbit coupling, as our own script fitted them to its levels and r²SCAN's", "program": "The DFT code and BoltzTraP2 26.3.1", "known_error": "In our only tests with gaps over 1 eV in r²SCAN, on three oxides and TiCoSb, whose gaps reach 2.2 eV, it fell short of all 14 measured coefficients, typically by a third."}, "notes": ["BoltzTraP2 interpolated the bands from 241 k-points that symmetry leaves distinct, and misses further points near the edges by about 1 meV.", "Each mass is that of one parabolic band with as many holes and the same conductivity or Seebeck coefficient.", "While one sign of carrier conducts, the coefficient depends on how the relaxation time changes with energy, and not on its length. The second set of values has scattering in proportion to the density of states, which in doped crystals missed measurements by more, nearly always falling short, and sometimes had the wrong sign.", "Doping only moves the Fermi level in the static crystal's bands, which is crude at 10²¹ per cm³. Phonon drag and polarons are left out, and whether the crystal can be so doped or so heated isn't calculated.", "The remaining notes are on the crystal's structure and ground state.", "The gap in r²SCAN is typically 20 to 30% too narrow, by our tests."], "caution": "Some of these results are doubtful; see the notes after them.", "values": {"net_doping_per_cm3": [1e+18, 1e+19, 1e+20, 1e+21], "seebeck_coefficient_microvolt_per_K": {"300 K": [768, 569, 372, 178], "600 K": [825, 626, 428, 228], "900 K": [848, 650, 451, 251]}, "seebeck_coefficient_with_scattering_by_density_of_states_microvolt_per_K": {"300 K": [728, 530, 336, 166], "600 K": [831, 633, 435, 243], "900 K": [869, 671, 473, 275]}, "conductivity_over_relaxation_time_1e18_per_ohm_m_s": {"300 K": [0.021, 0.21, 2.1, 22], "600 K": [0.022, 0.22, 2.2, 22], "900 K": [0.021, 0.21, 2.1, 21]}, "fermi_level_below_the_valence_band_top_eV": {"300 K": [-0.16, -0.1, -0.04, 0.04], "600 K": [-0.37, -0.25, -0.13, 0.0], "900 K": [-0.6, -0.42, -0.24, -0.05]}, "conductivity_mass_in_electron_masses": {"300 K": [1.3, 1.3, 1.3, 1.3], "600 K": [1.3, 1.3, 1.3, 1.3], "900 K": [1.3, 1.3, 1.3, 1.3]}, "seebeck_mass_in_electron_masses": {"300 K": [8.4, 8.4, 8.3, 7.9], "600 K": [6.5, 6.5, 6.5, 6.1], "900 K": [5.2, 5.2, 5.2, 4.9]}, "highest_power_factor_over_relaxation_time_1e10_W_per_m_K2_s": {"300 K": 69, "600 K": 110, "900 K": 130}, "doping_at_that_power_factor_per_cm3": {"300 K": 1e+21, "600 K": 1e+21, "900 K": 1e+21}, "seebeck_coefficient_at_that_power_factor_microvolt_per_K": {"300 K": 178, "600 K": 228, "900 K": 251}, "gap_of_these_bands_eV": 4.41}, "structure": {"cell": {"a": 5.488}, "sites": [["Ba", "3c", 0, 0.5, 0.5], ["Si", "1a", 0, 0, 0], ["O", "1b", 0.5, 0.5, 0.5], ["O", "4e", 0.173, 0.173, 0.173]], "relaxed_in": "r²SCAN", "starting_structure": "a calculated one from the Open Quantum Materials Database"}, "ground_state": {"method": "r²SCAN", "program": "dft", "energy_above_hull_meV_per_atom": 89, "magnetic_order": "none"}, "notes_on_the_results": {"notes": ["The bands are r²SCAN's, corrected by a fit to HSE06's own levels at 54 k-points. Near the edges the fit misses a point that is left out of it by about 2 meV, on average.", "The bands have a gap of 4.41 eV, against a gap of 3.44 eV in r²SCAN with spin–orbit coupling.", "Within 0.3 eV of their top, the valence bands have maxima at Γ (one valley, shared by 3 bands).", "The highest power factor is sought among the dopings of 10¹⁷ to 10²¹ per cm³ that give the coefficient the carriers' own sign, and leave the Fermi level within 0.5 eV of the gap. At 300, 600 and 900 K it is still rising at one of those limits.", "The remaining notes are on the crystal's structure and ground state.", "The crystal lies 89 meV per atom above another structure of this formula, a measured one (COD 2106454) in space group I4/mcm."]}, "run_times": {"this_property": ["r²SCAN+SOC single point with band energies, 4 runs (9 atoms, 54 k-points): from 10 s (bands at 3 k-points) to 20 s (bands at 19 k-points) on 4 vCPUs, summing to 54 s.", "r²SCAN+SOC single point with band energies, 2 runs (9 atoms, 54 k-points): 15 s (bands at 67 k-points) and 25 s (bands at 168 k-points) on 16 vCPUs (AMD EPYC).", "Gaussian-process model of a hybrid's correction to the bands, 3 runs: 2 to 3 s each on 4 vCPUs (AMD EPYC), summing to 7 s.", "HSE06+SOC single point with band energies, 2 runs (9 atoms, 32 k-points, light settings): 79 s (bands at 20 k-points) and 1.8 min (bands at 28 k-points) on 16 vCPUs (AMD EPYC).", "BoltzTraP2, band interpolation and Boltzmann transport (9 atoms, 20 bands, 241 irreducible k-points): 9 s on 4 vCPUs (AMD EPYC).", "BoltzTraP2, band interpolation and search for valleys (9 atoms, 20 bands, 241 irreducible k-points): 9 s on 4 vCPUs (AMD EPYC).", "Together these used 65 vCPU-minutes."]}}